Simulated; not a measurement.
{"formula": "Ni2MnBr6", "space_group": "C2/m", "property": "magnetic ground state among collinear orders", "method": {"name": "r²SCAN+U+rVV10 (U = 2.4 eV on Ni and 1.7 eV on Mn)", "program": "dft", "known_error": "On oxides and halides with a U in our tests, it told rightly whether a magnet has a net moment or is an antiferromagnet in 158 of 184, missed measured ordered moments by 0.3 μB on average, and gave an order to 10 of 11 that really have none. Its competing phases and elements may have used any of our builds. Put on one zero, their energies agreed within 0.13 meV per atom in nine of ten, but about one magnetic run in fifty ended in another state."}, "notes": ["The moments are spins alone, and a site's is that within a sphere whose radius is about 0.4 of its atom's shortest bond.", "A label such as Br1 counts that element's sites, in the structure's order.", "In our tests on five chlorides and bromides, the gap in r²SCAN with a U was up to 1.5 eV too narrow."], "caution": "Some of these results are doubtful; see the notes after them.", "structure": {"cell": {"a": 13.976, "b": 3.718, "c": 8.954, "beta": 106.21}, "sites": [["Ni", "4i", 0.3319, 0, 0.6634], ["Mn", "2a", 0, 0, 0], ["Br", "4i", 0.0372, 0, 0.3102], ["Br", "4i", 0.2987, 0, 0.3684], ["Br", "4i", 0.3587, 0, 0.9596]], "relaxed_in": "r²SCAN+U+rVV10 (U = 2.4 eV on Ni and 1.7 eV on Mn)", "starting_structure": "a calculated one from the Alexandria database"}, "values": {"magnetic_order": "antiferromagnetic", "kind_of_order_is_decided_in_this_method": true, "net_moment_μB_per_formula_unit": 0.0, "site_moments_μB": {"Ni": [1.63, -1.63], "Mn": [4.53, -4.53], "Br1": [0.07, -0.07], "Br2": [0.14, -0.14]}, "list_of_orders": [{"order": "the ground state's order (spins opposed in none of the Ni–Ni pairs at 3.68 Å, all of the Mn–Ni pairs at 3.75 Å and all of the Ni–Ni pairs at 6.19 Å)", "energy_meV_per_magnetic_atom": -3.1}, {"order": "Mn opposed to Ni (spins opposed in none of the Ni–Ni pairs at 3.68 Å, all of the Mn–Ni pairs at 3.75 Å and none of the Ni–Ni pairs at 6.19 Å)", "energy_meV_per_magnetic_atom": -1.9}, {"order": "spins opposed in none of the Ni–Ni pairs at 3.68 Å, none of the Mn–Ni pairs at 3.75 Å and all of the Ni–Ni pairs at 6.19 Å", "energy_meV_per_magnetic_atom": -1.9}, {"order": "parallel spins", "energy_meV_per_magnetic_atom": 0}, {"order": "spins opposed in all of the Ni–Ni pairs at 3.68 Å, none of the Mn–Ni pairs at 3.75 Å and none of the Ni–Ni pairs at 6.19 Å", "energy_meV_per_magnetic_atom": 1.2}]}, "ground_state": {"method": "r²SCAN+U+rVV10", "program": "dft", "energy_above_hull_meV_per_atom": 8}, "notes_on_the_results": {"notes": ["By their coarse meshes of k-points, the list's energies can be several meV off.", "Spins are parallel out to 3.72 Å, and opposed in all of the Mn–Ni pairs at 3.76 Å.", "This is the lowest state found from 18 collinear starts. The list's distances and energies, per Ni or Mn atom, are from rougher runs with fewer k-points, on the structure relaxed from parallel spins. With the two compared states relaxed and with the full k-points, this state lies 3.2 meV per Ni or Mn atom below parallel spins. The list leaves out further states, from +2.1 up."]}}